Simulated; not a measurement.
{"formula": "Pd2InSb", "space_group": "P-6m2", "property": "relaxed structure and formation energy", "method": {"name": "r²SCAN", "program": "dft", "known_error": "On compounds other than oxides and halides in our tests, it missed measured formation enthalpies by 0.06 eV per atom and volumes by 1.6% on average. Its competing phases and elements may have used any of our builds. Put on one zero, their energies agreed within 0.13 meV per atom in nine of ten, but about one magnetic run in fifty ended in another state."}, "notes": ["A learned potential took the relaxation's first steps, and DFT finished it. No distortion of lower symmetry was looked for, except any that an order of spins or orbitals brings, so the crystal may be unstable against one.", "The values with spin–orbit coupling rest on a further run, with no atom moved. All the others leave it out.", "The hull is built from a list of measured and predicted phases of these elements, in the same method. Most of those were relaxed by a learned potential and then loosely by DFT, which in a few left the potential's cell as it was.", "In our tests the cohesive energies of 22 transition metals missed by 0.4 eV per atom on average, and a compound carries its elements' errors in proportion.", "The states at the Fermi level are averaged over about 0.1 eV.", "The formation energy is relative to fcc Pd (ferromagnetic in r²SCAN, unlike the real metal; the moments lower that metal by about 10 meV per Pd atom), tetragonal In and rhombohedral Sb."], "values": {"formation_energy_eV_per_atom": -0.48, "energy_above_hull_meV_per_atom": 32, "cohesive_energy_eV_per_atom": 3.77, "band_gap_eV": 0.0, "states_at_fermi_level_per_eV_per_atom": 0.47, "unenhanced_sommerfeld_coefficient_mJ_per_K2_per_mol_of_atoms": 1.1, "density_g_per_cm3": 9.23, "volume_Å3_per_atom": 20.21, "magnetic_order": "none", "formation_energy_with_spin_orbit_eV_per_atom": -0.475, "band_gap_with_spin_orbit_eV": 0.0, "states_at_fermi_level_with_spin_orbit_per_eV_per_atom": 0.47, "dimensions_of_bonding": 3, "is_polar": false, "nearest_neighbours_Å": {"Pd–Sb": 2.73, "Pd–In": 2.75}, "neighbours": {"Pd": "3 Sb at 2.73 Å, 2 Pd at 2.74 and 2.82 Å and 3 In at 2.75 Å", "In": "6 Pd at 2.75 Å", "Sb": "6 Pd at 2.73 Å"}, "shortest_distances_of_other_pairs_Å": {"In–Sb": 3.65}, "lowest_mixture_of_other_formulas": [{"formula": "Pd3InSb2", "space_group": "Cmcm", "share_of_atoms": 0.75, "formation_energy_eV_per_atom": -0.491, "structure_is_from": "Alexandria"}, {"formula": "Pd13In9", "space_group": "P-3m1", "share_of_atoms": 0.131, "formation_energy_eV_per_atom": -0.588, "structure_is_by_analogy": true}, {"formula": "Pd2In3", "space_group": "P-3m1", "share_of_atoms": 0.119, "formation_energy_eV_per_atom": -0.556, "structure_is_from": "the Materials Project"}], "energy_above_that_mixture_meV_per_atom": 32}, "structure": {"cell": {"a": 4.095, "c": 5.567}, "sites": [["Pd", "2g", 0, 0, 0.2537], ["In", "1c", "1/3", "2/3", 0], ["Sb", "1f", "2/3", "1/3", 0.5]], "relaxed_in": "r²SCAN", "before_relaxation": {"source": "a calculated one, made by putting other elements into a structure from the Materials Project or the Crystallography Open Database and relaxing it with the learned potential PET-OMat", "space_group": "P-6m2", "cell": {"a": 4.14, "c": 5.586}, "sites": [["Pd", "2g", 0, 0, 0.2538], ["In", "1c", "1/3", "2/3", 0], ["Sb", "1f", "2/3", "1/3", 0.5]]}}, "notes_on_the_results": {"notes": ["Another structure of this formula, one from Alexandria in space group P2_1/c, lies 26 meV per atom below the crystal. That structure has a formation energy of −0.506 eV per atom and 19.6 Å³ per atom, and is listed with 16 atoms in its primitive cell. On its own mesh of k-points, that structure's gap is zero in r²SCAN.", "No lower state came from starting with parallel spins."]}, "run_times": {"relaxation_and_ground_state": ["The learned potential PET-MAD, first guess at the structure, which DFT may not use (4 atoms): 13 s on 4 vCPUs (AMD EPYC).", "r²SCAN single point, 4 runs (4 atoms): from 7 s (144 k-points, spin-polarised) to 16 s (567 k-points, spin-polarised, light settings) on 4 vCPUs (AMD EPYC), summing to 39 s.", "r²SCAN relaxation (4 atoms, 567 k-points, 5 steps): 16 s on 4 vCPUs (AMD EPYC).", "r²SCAN relaxation (4 atoms, 3,072 k-points, 4 steps): 12 s on 16 vCPUs (AMD EPYC).", "r²SCAN single point with band energies (4 atoms, 700 k-points, bands at 218 k-points): 21 s on 4 vCPUs (AMD EPYC).", "r²SCAN single point with density of states (4 atoms, 2,156 k-points): 31 s on 4 vCPUs (AMD EPYC).", "r²SCAN+SOC single point with density of states (4 atoms, 2,156 k-points): 17 s on 16 vCPUs (AMD EPYC).", "Together these used 16 vCPU-minutes."]}}